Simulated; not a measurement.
{"formula": "ZnGa2GeN4", "space_group": "I-42m", "property": "point defect", "of": {"defect": "Ni on Zn's site"}, "method": {"name": "HSE06 supercell at one k-point, with the atoms held where r²SCAN left them after a search in PBEsol, and corrected for its size", "program": "VASP 6.6.1, with our DFT code for the band gap and the permittivities, and pydefect 0.10.1 for the correction", "known_error": "Twelve levels of V to Ni in five semiconductors, none an oxide or halide, lay 0.2 eV too near the valence band on average and up to 0.75."}, "notes": ["Charges from +4 to −2 were calculated, in a supercell of 80 atoms whose images lie 10.0 Å apart. There, at one mean-value k-point, away from Γ, VASP relaxed 33 defect structures with PBEsol, and then, with r²SCAN, the best at each charge that the defect held. A relaxation stops, often at its first step in the second functional, once it is predicted to gain under 4 meV more in the first or 8 meV in the second, and that gain is counted. One that runs out of steps may have up to 50 meV left. The size correction (after Kumagai and Oba) uses a static permittivity of 9.9 to 10.1 by axis.", "VASP then ran HSE06 on five of the defect's structures and on the perfect cell, with the atoms held. Those are the states that were stable in r²SCAN or might become so, with any other spin that lay lowest in PBEsol but that neither of the two could hold, and the hybrid hasn't tested any other charge. The valence-band top is the perfect cell's highest level, moved by r²SCAN's step from its k-point to the true top, and the gap of 3.0 eV is HSE06's by our DFT code.", "Where Ni has a partly filled d or f shell, its levels are less sure, since its structures and spins come from semilocal functionals, and a hybrid too can misplace such a shell.", "An electron that might trap itself beside it wasn't sought. Only the nearest neighbours are listed, so longer bonds may be left out.", "The remaining notes are on the crystal's structure and ground state.", "The gap in r²SCAN is typically 20 to 30% too narrow, by our tests."], "caution": "Some of these results are doubtful; see the notes after them.", "values": {"host_band_gap_eV": 2.99, "stable_charges": [1, 0], "transition_levels": [{"charges": "+1/0", "above_valence_band_eV": 0.6, "below_conduction_band_eV": 2.39}]}, "structure": {"cell": {"a": 4.524, "c": 8.867}, "sites": [["Zn", "2a", 0, 0, 0], ["Ga", "4d", 0, 0.5, 0.25], ["Ge", "2b", 0, 0, 0.5], ["N", "8i", 0.234, 0.234, 0.3748]], "relaxed_in": "r²SCAN", "starting_structure": "a calculated one from the Alexandria database"}, "ground_state": {"method": "r²SCAN", "program": "our DFT code", "energy_above_hull_meV_per_atom": 6, "magnetic_order": "none"}, "notes_on_the_results": {"notes": ["As the Fermi level rises through the gap, the defect's charge goes from +1 to 0. (+1/0) lies 0.60 eV above the valence-band top and 2.39 eV below the conduction-band bottom. No negative state was found to be stable in the gap (though the crossing (0/−1) lies only 0.24 eV inside the conduction band).", "Counting from the valence-band top, the study from r²SCAN's energies, in the same gap, has (+1/0) at 1.10 eV.", "At a charge of 0, with two unpaired electrons and 88% of the atoms' spin on one Ni, it has 4 N at 2.00 to 2.02 Å, where Zn had 4 N at 2.03 Å. At a charge of +1, with three unpaired electrons and 69% of the atoms' spin on one Ni, it has 4 N at 1.95 Å, where Zn had 4 N at 2.03 Å.", "In HSE06 some of the charge is in a band at a charge of +4 and +2, so those are left out.", "HSE06 often makes so wide a gap too narrow, by a few tenths of an eV or, in the widest, by over 2 eV, so levels may lie further from one edge or both than is given, and one just inside the true gap may be missed."]}, "run_times": {"this_property": ["Our DFT code, r²SCAN single point (8 atoms, 5×5×5 k-mesh): 7 s on 4 vCPUs (AMD EPYC).", "Our DFT code, HSE06 single point (8 atoms, 5×5×5 k-mesh): 13 s on 16 vCPUs (AMD EPYC).", "Our DFT code, r²SCAN single point with band energies (8 atoms, 245 k-points, bands at 4 k-points): 8 s on 4 vCPUs (AMD EPYC).", "Our DFT code, r²SCAN DFPT Γ-point phonons, permittivity and Born charges with their ground state (8 atoms, 147 k-points, further k-points of its own for the field's response): 83 s on 4 vCPUs (Intel Xeon Platinum 8488C).", "pydefect, finite-size charge corrections, 41 runs: 2 to 3 s each on 4 vCPUs, summing to 99 s.", "Its runs, timed or not, include those on the perfect crystal, and the semilocal search for the defect's structures."]}}